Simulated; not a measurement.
{"series": "Guests making the same hops into vacancies of amorphous Ru₅₀Zr₅₀, in which only the guest changes", "guest": "Rh", "host": "amorphous Ru₅₀Zr₅₀", "what": "One Rh atom on a site of Ru or Zr, hopping into a vacancy of that site's element beside it. A real glass needn't diffuse by vacancies, which can close up, above all when it's warm.", "method": "Plane-wave PAW DFT in our DFT code, in neutral cells at the host's own lattice, with a Gaussian smearing of 0.1 eV and no vibrational terms. r²SCAN relaxed the atoms to about 0.025 eV/Å, and ran climbing-image elastic bands to 0.06, at the one k-point (¼, ¼, ¼) and without the program's default test that a top has only one unstable direction. Its energies are single points with a search for lower electronic states, on a shifted 2×2×2 mesh, with a smooth cutoff centred on 510 eV, and are extrapolated to no smearing. PBEsol and RPBE have the same structures, scaled to the host's volume in that functional, with no relaxation or search of their own, so a very low barrier can come out negative. They start from r²SCAN's state, or for a foreign guest from V to Ni afresh, with a moment on it.", "search": "The learned potential PET-MAD-S 1.6 tried 24 random vacancies, each with up to three of its nearest like atoms. 14 stayed open at both ends of a hop with a barrier, and each took its easiest such hop. r²SCAN ran 12 of them for the host's own atom, and these are among those that it confirmed. So they aren't a fair sample of all its sites, and probably favour that atom over a guest. A guest starts from that atom's band. The potential also relaxed three bowed paths for it, and r²SCAN ran the lowest that went another way, if that was about as low. Other neighbours' hops, and the vacancy's way back round the guest, weren't tried.", "definitions": "The substitution energy is that of exchanging a host atom for the guest, with both elements as reservoirs. It and the binding count from any lower state to which the host relaxed once its atom was put back (host_settled_by_eV). A vacancy's formation energy is against its own element too. The binding is positive where the guest makes the vacancy cheaper to form. The barrier is the path's top over its start. The activation over the host's own atom is the guest's barrier, less that atom's on the same hop and less the binding. An element's reference is its crystal, relaxed in each functional: face-centred cubic Rh; hexagonal close-packed Ru; hexagonal close-packed Zr. A rate is (kT/h) exp(−barrier/kT), with that prefactor assumed, for a guest that is already at the start. It ignores the hop back, and so is no rate of diffusion. Neighbours lie within 0.45 Å of the sum of the two covalent radii. Charges and volumes are Bader's, and are null where the program warned of unstable basins at or beside the guest, and for Be, whose charges proved erratic. Moments are Hirshfeld's, and in a host that is otherwise no magnet a small one on the cell alone may be an artefact. atoms_near lists those within 3.6 Å of the guest, by their x, y and z from it in Å. band is at the one k-point, and gives each image's distance of the guest from its start in Å, and its energy in eV. Of the other bands, an unfinished one was usually stopped as too high, so its top is no saddle, and one to no well ends under 0.05 eV below its top. band's_warnings are the program's own codes. estimated_change_at_a_relaxed_volume_eV comes from the pressures and the bulk modulus, and isn't included in any value.", "lab_check": "This missed its check. In 14 cases in glasses of metals alone, changes between guests in the main method's mean activation over the host's own atom were set against those in measured activation energies of diffusion (Hahn et al., 1987; Dörner and Mehrer, 1991; Sharma et al., 1994; Faupel et al., 2003). They were off by a mean of 0.28 eV, or 99% of their measured size, and 3 of the 6 over 0.3 eV had the right sign. No barrier, binding, substitution energy or vacancy's energy was checked by itself.", "known_errors": "Sites differ, and one guest's barriers in one host scatter by a median 60% of their mean. A missed path leaves a barrier too high. Twice as many bowed paths from another seed moved 48 barriers by a mean of 0.000 eV (0.0% of their mean size). Going from the one k-point to the mesh moved 1309 barriers of voids and vacancies by a mean of 0.05 eV (5% of their mean size), and a 3×3×3 mesh then moved 16 voids' barriers by a mean of 0.02 eV (1% of their mean size). VASP's r²SCAN, on the same structures, differed from 23 barriers by a mean of 0.005 eV (0.5% of their mean size). The test of a top's order left 13 voids' barriers unchanged, 12 of them in metallic glasses. Three more, in trial cells of nitrides, gave no comparison, as the repeat found a lower start. No larger cell was tried.", "the_host": {"cells": "3 periodic cells with no surface, chosen from four or five for a low energy and no strong Bragg peak, though so small a cell can be partly ordered or demixed. Learned potentials quenched them from the melt (NEP89, under 1 GPa, at about 7 and 30 K/ps; PET-MAD-S 1.6 at about 50 K/ps). The learned PET-MAD-S 1.6 annealed each briefly and kept whichever of 570 or more local disturbances, swaps of unlike atoms among them, lowered it, and r²SCAN relaxed it to about zero stress. Such a glass can still settle further, and a deposited film can be more porous, less pure or crystalline.", "atoms_in_a_cell": {"Ru": 50, "Zr": 50}, "in_r²SCAN_without_spin": {"density_g_cm3": 8.82, "one_cell's_rough_bulk_modulus_GPa": 170, "states_at_the_Fermi_level_per_eV_and_atom": 0.71}}, "over_the_hops": {"on_Ru_sites": {"substitution_energy_eV": {"count": 3, "mean": {"r²SCAN": -0.78, "PBEsol": -0.76, "RPBE": -0.73}, "r²SCAN's_range": [-0.82, -0.7], "r²SCAN's_standard_error": 0.04, "methods'_agreement_beyond_0.05_eV": {"on_each_member's_sign": {"agree": 3, "disagree": 0}, "on_each_pair's_order": {"agree": 2, "disagree": 0, "too_close_to_tell": 1}}}, "binding_to_the_vacancy_eV": {"count": 3, "mean": {"r²SCAN": -0.01, "PBEsol": -0.01, "RPBE": 0.0}, "r²SCAN's_range": [-0.02, 0.01], "r²SCAN's_standard_error": 0.01, "methods'_agreement_beyond_0.05_eV": {"on_each_member's_sign": {"agree": 0, "disagree": 0, "too_close_to_tell": 3}, "on_each_pair's_order": {"agree": 0, "disagree": 0, "too_close_to_tell": 3}}}, "barrier_eV": {"count": 3, "mean": {"r²SCAN": 0.92, "RPBE": 0.86}, "r²SCAN's_range": [0.54, 1.32], "r²SCAN's_standard_error": 0.23, "methods'_agreement_beyond_0.05_eV": {"on_each_member's_sign": {"agree": 3, "disagree": 0}, "on_each_pair's_order": {"agree": 3, "disagree": 0}}}, "activation_over_the_host's_own_atom_eV": {"count": 3, "mean": {"r²SCAN": -0.07, "PBEsol": -0.07, "RPBE": -0.08}, "r²SCAN's_range": [-0.12, 0.03], "r²SCAN's_standard_error": 0.05, "methods'_agreement_beyond_0.05_eV": {"on_each_member's_sign": {"agree": 2, "disagree": 0, "too_close_to_tell": 1}, "on_each_pair's_order": {"agree": 2, "disagree": 0, "too_close_to_tell": 1}}}}, "on_Zr_sites": {"substitution_energy_eV": {"count": 1, "mean": {"r²SCAN": 1.18, "PBEsol": 1.17, "RPBE": 1.1}, "methods'_agreement_beyond_0.05_eV": {"on_each_member's_sign": {"agree": 1, "disagree": 0}}}, "binding_to_the_vacancy_eV": {"count": 1, "mean": {"r²SCAN": -0.08, "PBEsol": -0.04, "RPBE": -0.02}, "methods'_agreement_beyond_0.05_eV": {"on_each_member's_sign": {"agree": 0, "disagree": 0, "too_close_to_tell": 1}}}, "barrier_eV": {"count": 1, "mean": {"r²SCAN": 0.39, "PBEsol": 0.45, "RPBE": 0.4}, "methods'_agreement_beyond_0.05_eV": {"on_each_member's_sign": {"agree": 1, "disagree": 0}}}, "activation_over_the_host's_own_atom_eV": {"count": 1, "mean": {"r²SCAN": 0.12, "PBEsol": 0.18, "RPBE": 0.09}, "methods'_agreement_beyond_0.05_eV": {"on_each_member's_sign": {"agree": 1, "disagree": 0}}}}}, "hops": [{"hop": 1, "cell": 1, "between_sites_of": "Ru", "barrier_eV": {"r²SCAN": 0.54, "PBEsol": 0.57, "RPBE": 0.52}, "end_over_start_eV": {"r²SCAN": 0.12, "PBEsol": 0.1, "RPBE": 0.09}, "substitution_energy_eV": {"r²SCAN": -0.81, "PBEsol": -0.79, "RPBE": -0.76}, "binding_to_the_vacancy_eV": {"r²SCAN": -0.02, "PBEsol": -0.01, "RPBE": -0.01}, "activation_over_the_host's_own_atom_eV": {"r²SCAN": 0.03, "PBEsol": 0.03, "RPBE": 0.02}, "barrier_of_the_host's_own_atom_eV": {"r²SCAN": 0.53, "PBEsol": 0.56, "RPBE": 0.5}, "vacancy's_formation_energy_with_no_guest_eV": {"r²SCAN": 1.42, "PBEsol": 1.46, "RPBE": 1.37}, "log10_of_the_hop's_rate_per_s": {"100 °C": {"r²SCAN": 5.6, "PBEsol": 5.2, "RPBE": 5.9, "spread": 0.7}, "400 °C": {"r²SCAN": 9.1, "PBEsol": 8.9, "RPBE": 9.3, "spread": 0.4}}, "in_r²SCAN": {"with_no_vacancy": {"distance_from_the_site_Å": 0.0, "neighbours": {"Ru": {"count": 4, "shortest_Å": 2.78, "mean_Å": 2.83}, "Zr": {"count": 6, "shortest_Å": 2.65, "mean_Å": 2.85}}, "charge_e": -1.27, "volume_Å³": 21.5, "moment_μB": 0.0}, "at_the_start": {"neighbours": {"Ru": {"count": 3, "shortest_Å": 2.75, "mean_Å": 2.81}, "Zr": {"count": 7, "shortest_Å": 2.71, "mean_Å": 2.94}}, "charge_e": -1.47, "volume_Å³": 23.6, "moment_μB": 0.0, "atoms_near": "Zr 0.75 2.45 -0.88; Ru -2.68 -0.58 0.10; Zr -0.87 -1.93 1.76; Zr -1.23 -0.03 -2.52; Ru -2.05 1.87 -0.60; Ru 1.93 -1.29 1.65; Zr 1.11 1.50 2.15; Zr 2.26 -1.49 -0.97; Zr -0.70 -2.67 -1.27; Zr -2.48 0.64 2.48"}, "at_the_top": {"neighbours": {"Ru": {"count": 1, "shortest_Å": 2.76, "mean_Å": 2.76}, "Zr": {"count": 8, "shortest_Å": 2.59, "mean_Å": 3.04}}, "charge_e": -1.52, "volume_Å³": 25.3, "moment_μB": 0.0, "atoms_near": "Zr -0.77 2.46 -0.28; Zr 1.37 -2.15 -0.56; Ru 0.55 -1.64 2.15; Zr 0.35 0.16 -2.76; Zr -0.29 1.19 2.67; Zr -2.57 -0.21 -1.71; Ru 1.45 2.67 -1.51; Zr 3.20 0.40 -1.13; Zr -1.77 -2.85 -0.64; Zr 2.70 0.21 2.20"}, "moving_most_across_the_top": "the guest", "at_the_end": {"neighbours": {"Ru": {"count": 4, "shortest_Å": 2.8, "mean_Å": 2.92}, "Zr": {"count": 6, "shortest_Å": 2.6, "mean_Å": 2.79}}, "charge_e": -1.46, "volume_Å³": 23.2, "moment_μB": 0.0}, "jump_Å": 2.7, "neighbours_left_behind": 6, "other_atoms_that_moved_over_1_Å": [], "band": [[0.0, 0.0], [0.0, 0.07], [0.2, 0.1], [0.6, 0.17], [1.1, 0.41], [1.4, 0.58], [2.0, 0.35], [2.4, 0.25], [2.6, 0.2], [2.7, 0.11]], "moved_with_spin": false, "rise_in_the_cell's_pressure_from_start_to_top_GPa": -0.08, "estimated_change_at_a_relaxed_volume_eV": {"barrier": 0.0}}}, {"hop": 2, "cell": 1, "between_sites_of": "Ru", "barrier_eV": {"r²SCAN": 0.91, "PBEsol": 0.91, "RPBE": 0.84}, "end_over_start_eV": {"r²SCAN": 0.52, "PBEsol": 0.51, "RPBE": 0.48}, "substitution_energy_eV": {"r²SCAN": -0.82, "PBEsol": -0.81, "RPBE": -0.77}, "binding_to_the_vacancy_eV": {"r²SCAN": 0.01, "PBEsol": 0.0, "RPBE": 0.01}, "activation_over_the_host's_own_atom_eV": {"r²SCAN": -0.12, "PBEsol": -0.11, "RPBE": -0.13}, "barrier_of_the_host's_own_atom_eV": {"r²SCAN": 1.02, "PBEsol": 1.01}, "vacancy's_formation_energy_with_no_guest_eV": {"r²SCAN": 0.53, "PBEsol": 0.53, "RPBE": 0.5}, "log10_of_the_hop's_rate_per_s": {"100 °C": {"r²SCAN": 0.7, "PBEsol": 0.6, "RPBE": 1.6, "spread": 1.0}, "400 °C": {"r²SCAN": 6.4, "PBEsol": 6.3, "RPBE": 6.9, "spread": 0.6}}, "in_r²SCAN": {"with_no_vacancy": {"distance_from_the_site_Å": 0.1, "neighbours": {"Ru": {"count": 3, "shortest_Å": 2.9, "mean_Å": 2.93}, "Zr": {"count": 7, "shortest_Å": 2.62, "mean_Å": 2.79}}, "charge_e": -1.58, "volume_Å³": 21.8, "moment_μB": 0.0}, "at_the_start": {"neighbours": {"Ru": {"count": 2, "shortest_Å": 2.96, "mean_Å": 2.99}, "Zr": {"count": 7, "shortest_Å": 2.65, "mean_Å": 2.79}}, "charge_e": -1.77, "volume_Å³": 25.1, "moment_μB": 0.0, "atoms_near": "Zr -0.48 -2.55 0.51; Zr 1.96 1.82 -0.17; Zr -2.40 -0.43 -1.28; Zr -1.46 0.27 2.36; Zr 1.19 -0.72 -2.44; Zr 1.87 -0.79 2.02; Ru 0.64 2.08 2.00; Zr -1.55 2.58 -0.16; Ru 2.29 -1.93 -0.34"}, "at_the_top": {"neighbours": {"Ru": {"count": 1, "shortest_Å": 3.3, "mean_Å": 3.3}, "Zr": {"count": 8, "shortest_Å": 2.57, "mean_Å": 3.0}}, "charge_e": -1.68, "volume_Å³": 26.5, "moment_μB": 0.0, "atoms_near": "Zr -1.45 1.90 0.94; Zr 2.37 0.86 0.85; Zr 1.49 -1.64 -1.47; Zr -2.25 -1.40 -0.37; Zr -0.98 0.39 -2.91; Ru 0.96 1.15 2.94; Ru -3.07 1.05 -1.01; Zr -1.10 -0.59 3.19; Zr 2.09 1.50 -2.27; Zr -0.03 -3.26 1.30; Ru 1.11 3.30 0.59"}, "moving_most_across_the_top": "the guest", "at_the_end": {"neighbours": {"Ru": {"count": 2, "shortest_Å": 3.04, "mean_Å": 3.1}, "Zr": {"count": 7, "shortest_Å": 2.61, "mean_Å": 2.77}}, "charge_e": -1.76, "volume_Å³": 24.8, "moment_μB": 0.0}, "jump_Å": 2.51, "neighbours_left_behind": 5, "other_atoms_that_moved_over_1_Å": [], "band": [[0.0, 0.0], [0.2, 0.1], [0.8, 0.62], [1.4, 0.94], [1.9, 0.76], [2.3, 0.54], [2.5, 0.5]], "moved_with_spin": false, "rise_in_the_cell's_pressure_from_start_to_top_GPa": 0.03, "estimated_change_at_a_relaxed_volume_eV": {"barrier": 0.0}}}, {"hop": 3, "cell": 2, "between_sites_of": "Zr", "doubts": ["Some of these results are doubtful; see the notes after them."], "barrier_eV": {"r²SCAN": 0.39, "PBEsol": 0.45, "RPBE": 0.4}, "end_over_start_eV": {"r²SCAN": 0.37, "PBEsol": 0.41, "RPBE": 0.39}, "substitution_energy_eV": {"r²SCAN": 1.18, "PBEsol": 1.17, "RPBE": 1.1}, "binding_to_the_vacancy_eV": {"r²SCAN": -0.08, "PBEsol": -0.04, "RPBE": -0.02}, "activation_over_the_host's_own_atom_eV": {"r²SCAN": 0.12, "PBEsol": 0.18, "RPBE": 0.09}, "barrier_of_the_host's_own_atom_eV": {"r²SCAN": 0.35, "PBEsol": 0.32, "RPBE": 0.33}, "vacancy's_formation_energy_with_no_guest_eV": {"r²SCAN": 3.12, "PBEsol": 3.28, "RPBE": 2.94}, "log10_of_the_hop's_rate_per_s": {"100 °C": {"r²SCAN": 7.7, "PBEsol": 6.8, "RPBE": 7.5, "spread": 0.9}, "400 °C": {"r²SCAN": 10.2, "PBEsol": 9.7, "RPBE": 10.2, "spread": 0.5}}, "in_r²SCAN": {"with_no_vacancy": {"distance_from_the_site_Å": 0.5, "neighbours": {"Ru": {"count": 7, "shortest_Å": 2.73, "mean_Å": 2.92}, "Zr": {"count": 6, "shortest_Å": 2.65, "mean_Å": 3.02}}, "charge_e": -0.83, "volume_Å³": 19.2, "moment_μB": 0.0}, "at_the_start": {"neighbours": {"Ru": {"count": 7, "shortest_Å": 2.79, "mean_Å": 2.93}, "Zr": {"count": 5, "shortest_Å": 2.81, "mean_Å": 2.96}}, "charge_e": -0.81, "volume_Å³": 20.2, "moment_μB": 0.0, "atoms_near": "Ru -2.77 -0.30 0.00; Zr 0.64 2.21 1.62; Ru 2.73 0.74 -0.18; Ru 0.64 -2.03 -1.88; Zr -1.71 0.66 -2.20; Ru -1.67 2.34 0.26; Zr 2.18 -1.92 0.45; Ru 1.56 0.64 -2.44; Ru 1.89 -0.09 2.28; Zr -1.23 -2.74 0.16; Zr 0.39 2.73 -1.54; Ru 0.26 -2.28 2.32"}, "at_the_top": {"neighbours": {"Ru": {"count": 7, "shortest_Å": 2.64, "mean_Å": 2.83}, "Zr": {"count": 3, "shortest_Å": 2.75, "mean_Å": 2.93}}, "charge_e": -0.62, "volume_Å³": 20.0, "moment_μB": 0.0, "atoms_near": "Ru -1.80 -0.45 -1.87; Ru 1.01 -0.06 2.45; Ru 1.38 -2.21 0.81; Ru -0.50 2.30 -1.38; Zr -0.88 1.79 1.90; Zr 1.75 2.36 -0.03; Ru 2.90 0.06 0.67; Ru -2.76 1.23 0.14; Zr -0.04 -2.74 -1.40; Ru -1.74 -0.82 2.41; Ru -1.63 -2.92 0.77"}, "moving_most_across_the_top": "the guest", "at_the_end": {"neighbours": {"Ru": {"count": 7, "shortest_Å": 2.65, "mean_Å": 2.78}, "Zr": {"count": 3, "shortest_Å": 2.82, "mean_Å": 2.97}}, "charge_e": -0.59, "volume_Å³": 19.5, "moment_μB": 0.0}, "jump_Å": 2.08, "neighbours_left_behind": 6, "other_atoms_that_moved_over_1_Å": [], "band": [[0.0, 0.0], [0.8, 0.13], [1.5, 0.33], [2.0, 0.37], [2.3, 0.34], [2.3, 0.32], [2.1, 0.29]], "moved_with_spin": false, "rise_in_the_cell's_pressure_from_start_to_top_GPa": 0.32, "estimated_change_at_a_relaxed_volume_eV": {"barrier": 0.04}}, "notes_on_the_results": {"doubts": ["The end lies under 0.05 eV below the top, on the band or in the single points, so the guest may fall straight back."]}}, {"hop": 4, "cell": 3, "between_sites_of": "Ru", "barrier_eV": {"r²SCAN": 1.32, "PBEsol": 1.35, "RPBE": 1.23}, "end_over_start_eV": {"r²SCAN": 0.88, "PBEsol": 0.94, "RPBE": 0.8}, "substitution_energy_eV": {"r²SCAN": -0.7, "PBEsol": -0.69, "RPBE": -0.65}, "binding_to_the_vacancy_eV": {"r²SCAN": -0.01, "PBEsol": -0.02, "RPBE": -0.01}, "activation_over_the_host's_own_atom_eV": {"r²SCAN": -0.12, "PBEsol": -0.12, "RPBE": -0.14}, "barrier_of_the_host's_own_atom_eV": {"r²SCAN": 1.46, "PBEsol": 1.49, "RPBE": 1.38}, "vacancy's_formation_energy_with_no_guest_eV": {"PBEsol": 0.85, "RPBE": 0.92}, "log10_of_the_hop's_rate_per_s": {"100 °C": {"r²SCAN": -5.0, "PBEsol": -5.4, "RPBE": -3.8, "spread": 1.6}, "400 °C": {"r²SCAN": 3.2, "PBEsol": 3.0, "RPBE": 3.9, "spread": 0.9}}, "in_r²SCAN": {"with_no_vacancy": {"distance_from_the_site_Å": 0.0, "neighbours": {"Ru": {"count": 3, "shortest_Å": 2.85, "mean_Å": 2.87}, "Zr": {"count": 8, "shortest_Å": 2.66, "mean_Å": 2.87}}, "charge_e": -1.68, "volume_Å³": 22.2, "moment_μB": 0.0}, "at_the_start": {"neighbours": {"Ru": {"count": 2, "shortest_Å": 2.84, "mean_Å": 2.85}, "Zr": {"count": 8, "shortest_Å": 2.68, "mean_Å": 2.86}}, "charge_e": -1.95, "volume_Å³": 24.6, "moment_μB": 0.0, "atoms_near": "Zr 0.71 -1.90 1.76; Zr 2.04 0.92 1.47; Zr -2.33 -0.85 1.09; Zr -1.90 0.18 -1.98; Ru 0.37 2.74 0.67; Ru -2.13 1.84 0.44; Zr 0.63 2.13 -1.80; Zr 2.36 -0.72 -1.47; Zr -0.59 -2.62 -1.37; Zr -0.69 0.84 3.10"}, "at_the_top": {"neighbours": {"Ru": {"count": 1, "shortest_Å": 3.27, "mean_Å": 3.27}, "Zr": {"count": 7, "shortest_Å": 2.53, "mean_Å": 2.91}}, "charge_e": -1.72, "volume_Å³": 26.5, "moment_μB": 0.0, "atoms_near": "Zr -1.13 -2.26 0.12; Zr 2.60 -0.08 0.00; Zr -2.48 0.67 -0.48; Zr 0.10 2.65 -0.30; Zr 1.17 1.30 2.60; Ru 1.05 0.60 -3.04; Zr -1.14 -1.00 -2.92; Zr -2.50 -0.27 2.52"}, "moving_most_across_the_top": "the guest", "at_the_end": {"neighbours": {"Ru": {"count": 1, "shortest_Å": 2.55, "mean_Å": 2.55}, "Zr": {"count": 7, "shortest_Å": 2.6, "mean_Å": 2.86}}, "charge_e": -1.79, "volume_Å³": 26.0, "moment_μB": 0.0}, "jump_Å": 2.71, "neighbours_left_behind": 6, "other_atoms_that_moved_over_1_Å": [], "band": [[0.0, 0.0], [0.0, 0.08], [0.1, 0.25], [0.5, 0.56], [1.0, 1.03], [1.7, 1.29], [2.0, 1.23], [2.5, 1.08], [2.6, 1.07], [2.7, 0.98], [2.7]], "moved_with_spin": false, "rise_in_the_cell's_pressure_from_start_to_top_GPa": 0.04, "estimated_change_at_a_relaxed_volume_eV": {"barrier": 0.0}}}], "run_times": ["r²SCAN relaxations and elastic bands in our DFT code, for a hop into a vacancy (99 atoms): 54 s on one H100.", "searches for lower electronic states, and single points in r²SCAN, PBEsol and RPBE, in our DFT code, 10 runs (99 to 100 atoms): 42 to 120 s each on one H200.", "a search for paths on the learned potential PET-MAD-S 1.6, 4 runs (99 atoms): 363 to 813 s each on 4 vCPUs (AMD EPYC, Intel Xeon).", "r²SCAN relaxations and elastic bands in our DFT code, for a hop into a vacancy, 4 runs (99 atoms): 440 to 2,301 s each on 16 vCPUs (AMD EPYC, Intel Xeon).", "r²SCAN relaxations in our DFT code, of a guest on the host's site, 4 runs (100 atoms): 166 to 322 s each on 8 vCPUs (AMD EPYC, Intel Xeon).", "searches for lower electronic states, and single points in r²SCAN, PBEsol and RPBE, in our DFT code, 4 runs (100 atoms): 1,004 to 1,434 s each on 16 vCPUs (AMD EPYC).", "r²SCAN relaxations and elastic bands in our DFT code, for a hop into a vacancy, 3 runs (99 atoms): 30 to 33 s each on one H200.", "r²SCAN relaxation of an element's crystal in our DFT code, 3 runs (1 to 2 atoms): 9 to 12 s each on 8 vCPUs (AMD EPYC).", "PBEsol relaxation of an element's crystal in our DFT code, 3 runs (1 to 2 atoms): 7 to 9 s each on 8 vCPUs (AMD EPYC).", "RPBE relaxation of an element's crystal in our DFT code, 3 runs (1 to 2 atoms): 8 to 9 s each on 8 vCPUs (AMD EPYC).", "searches for lower electronic states, and single points in r²SCAN, PBEsol and RPBE, in our DFT code (100 atoms): 48 s on one H100."]}